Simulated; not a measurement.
{"formula": "C2H8N10O4", "space_group": "P2_1/c", "property": "orbital make-up of the electronic states", "method": {"name": "r²SCAN+rVV10, with Löwdin's projections of the states", "program": "our DFT code", "known_error": "In our tests on 61 crystals, our DFT code and VASP agreed within 0.05 eV on a centre and 1 point on a share nine times in ten, but another choice of orbitals often changes a share by 10 to 60% of itself, and typically moves a centre by 0.1 eV, or by 0.3 for an early metal's d and 0.7 for a metal's p."}, "notes": ["Our DFT code projects the states on free atoms' orbitals, made orthogonal by Löwdin's method, and our own script averages over energy, so counts and shares are approximate.", "A shell's centre is the mean energy of the middle 80% of its filled states, over all its element's atoms, and its marks are the means around their 10% and 90% points. Its count includes its share of the bonds, so a formally empty shell has one too.", "Energies are from the valence-band top, and states are counted down to −12 eV. A shell may have gaps between its marks, so its centre is a mean and needn't be a level. Weight in a distant band can pull a mark far out, and the centre too.", "The shares of the highest filled and the lowest empty state are means over any states that are degenerate with them. Those within 0.3 eV can differ, since a flatter band nearby can outweigh that state.", "The rest of the states lies in shells that aren't named, such as most elements' outer s, or in no orbital, as between the atoms.", "The remaining notes are on the crystal's structure and ground state.", "In a crystal of molecules, the gap in r²SCAN+rVV10 was typically 35 to 45% narrower than by G₀W₀ in our tests."], "caution": "Some of these results are doubtful; see the notes after them.", "structure": {"cell": {"a": 5.509, "b": 11.305, "c": 6.35, "beta": 95.93}, "sites": [["C", "4e", 0.1028, 0.0331, 0.4735], ["H", "4e", 0.0327, 0.1624, 0.8732], ["H", "4e", 0.1971, 0.5645, 0.4534], ["H", "4e", 0.2758, 0.6939, 0.3475], ["H", "4e", 0.4399, 0.6397, 0.5654], ["O", "4e", 0.1153, 0.7135, 0.6094], ["O", "4e", 0.2648, 0.0926, 0.8231], ["N", "4e", 0.1738, 0.0522, 0.2819], ["N", "4e", 0.2624, 0.0879, 0.6166], ["N", "4e", 0.2655, 0.6482, 0.486], ["N", "4e", 0.3768, 0.1176, 0.3133], ["N", "4e", 0.4333, 0.1399, 0.5143]], "relaxed_in": "r²SCAN+rVV10", "starting_structure": "a measured one from the Crystallography Open Database"}, "values": {"filled_shells": {"C 2p": {"electrons_per_atom": 2.1, "centre_eV": -5.36, "lower_mark_eV": -10.0, "upper_mark_eV": -0.8}, "H 1s": {"electrons_per_atom": 0.4, "centre_eV": -7.79, "lower_mark_eV": -9.5, "upper_mark_eV": -3.1}, "O 2p": {"electrons_per_atom": 4.6, "centre_eV": -3.75, "lower_mark_eV": -8.7, "upper_mark_eV": -0.6}, "N 2p": {"electrons_per_atom": 3.0, "centre_eV": -5.13, "lower_mark_eV": -9.4, "upper_mark_eV": -1.1}}, "shares_within_0.3_eV_of_the_valence_band_top_percent": {"O 2p": 48, "N 2p": 36, "C 2p": 14, "H 1s": 1, "the rest": 2}, "shares_within_0.3_eV_of_the_conduction_band_bottom_percent": {"N 2p": 61, "C 2p": 27, "O 2p": 8, "H 1s": 1, "the rest": 4}, "shares_of_the_highest_filled_state_percent": {"N 2p": 41, "O 2p": 40, "C 2p": 16, "H 1s": 1, "the rest": 1}, "shares_of_the_lowest_empty_state_percent": {"N 2p": 61, "C 2p": 26, "O 2p": 9, "H 1s": 1, "the rest": 4}}, "ground_state": {"method": "r²SCAN+rVV10", "program": "our DFT code", "energy_above_hull_meV_per_atom": 495, "magnetic_order": "none"}, "notes_on_the_results": {"notes": ["What a shell has below the lowest energy that is counted, as in the 2s bands of N, O and F, is left out, so its count can be short. That limit may run through a band here, so the marks and centres of C 2p may depend on it."]}, "run_times": {"this_property": ["Our DFT code, r²SCAN+rVV10 single point with density of states (48 atoms, 60 k-points, 450-point k-mesh for the density of states): 79 s on 16 vCPUs (Intel Xeon)."]}}